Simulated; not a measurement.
{"formula": "ZnSb2O4", "space_group": "P4_2/mbc", "property": "point defect", "of": {"defect": "F on O's site", "site": ["O", "8h", 0.138, 0.4043, 0]}, "method": {"name": "HSE06 supercell at one k-point, with the atoms held where r²SCAN left them after a search in PBEsol, and corrected for its size", "program": "VASP 6.6.1, with our DFT code for the band gap and the permittivities, and pydefect 0.10.1 for the correction"}, "notes": ["Charges from +1 to −1 were calculated, in a supercell of 56 atoms whose images lie 10.4 Å apart. There, at one mean-value k-point, away from Γ, VASP relaxed twelve defect structures with PBEsol, and then, with r²SCAN, the best at each charge that the defect held. A relaxation stops, often at its first step in the second functional, once it is predicted to gain under 4 meV more in the first or 8 meV in the second, and that gain is counted. One that runs out of steps may have up to 50 meV left. The size correction (after Kumagai and Oba) uses a static permittivity of 10.3 to 11.8 by axis. Of two sites it is on the one that is lowest at a charge of +1, by 1.04 eV in PBEsol. Its other charges were started only there, and on another site its levels may differ.", "VASP then ran HSE06 on three of the defect's structures and on the perfect cell, with the atoms held. Those are the states that were stable in r²SCAN or might become so, and the hybrid hasn't tested any other charge. The valence-band top is the perfect cell's highest level, moved by r²SCAN's step from its k-point to the true top, and the gap of 3.6 eV is HSE06's by our DFT code. These values leave out spin–orbit coupling, which hardly changes the ground state's gap.", "Only the nearest neighbours are listed, so longer bonds may be left out.", "The remaining notes are on the crystal's structure and ground state.", "The gap in r²SCAN is typically 20 to 30% too narrow, by our tests."], "caution": "Some of these results are doubtful; see the notes after them.", "values": {"host_band_gap_eV": 3.63, "stable_charges": [1, 0, -1], "transition_levels": [{"charges": "+1/0", "above_valence_band_eV": 3.32, "below_conduction_band_eV": 0.3}, {"charges": "0/-1", "above_valence_band_eV": 3.48, "below_conduction_band_eV": 0.15}]}, "structure": {"cell": {"a": 8.559, "c": 5.949}, "sites": [["Zn", "4d", 0, 0.5, 0.25], ["Sb", "8h", 0.1633, 0.1782, 0], ["O", "8g", 0.1806, 0.6806, 0.25], ["O", "8h", 0.138, 0.4043, 0]], "relaxed_in": "r²SCAN", "starting_structure": "a measured one from the Crystallography Open Database"}, "ground_state": {"method": "r²SCAN", "program": "our DFT code", "energy_above_hull_meV_per_atom": 0, "magnetic_order": "none"}, "notes_on_the_results": {"notes": ["As the Fermi level rises through the gap, the defect's charge goes from +1 to 0, then −1. (+1/0) lies 3.32 eV above the valence-band top and 0.30 eV below the conduction-band bottom. (0/−1) lies 3.48 eV above the valence-band top and 0.15 eV below the conduction-band bottom.", "Counting from the valence-band top, the study from r²SCAN's energies, in the same gap, has (+1/0) at 3.13 eV; (0/−1) at 3.33 eV.", "At a charge of +1, it has 1 Sb at 2.17 Å and 2 Zn at 2.26 Å, where O had 1 Sb at 1.95 Å and 2 Zn at 2.07 Å, and lies 0.3 Å off the site. At a charge of 0, with one unpaired electron, it has 2 Zn at 2.23 Å and 1 Sb at 2.25 Å, where O had 1 Sb at 1.95 Å and 2 Zn at 2.07 Å, and lies 0.4 Å off the site. At a charge of −1, it has 2 Zn at 2.17 Å and 1 Sb at 2.48 Å, where O had 1 Sb at 1.95 Å and 2 Zn at 2.07 Å, and lies 0.3 Å off the site, and one Sb atom has moved 0.8 Å away from the defect's site.", "The charge 0 is stable by only 0.08 eV, which is within this method's error, so it may not be stable at all. HSE06 often makes so wide a gap too narrow, by a few tenths of an eV or, in the widest, by over 2 eV, so levels may lie further from one edge or both than is given, and one just inside the true gap may be missed.", "The remaining notes are on the crystal's structure and ground state.", "Learned potentials relaxed some other structures of this formula and put them higher, and DFT didn't calculate them, so one may still be lower."], "on_the_method": {"known_error": "Twenty donors' levels were 0.13 eV from measured ones on average, but the eight deeper than 0.1 eV were 0.3 off and the worst 1.2."}}, "run_times": {"this_property": ["Our DFT code, r²SCAN single point (28 atoms, 24 k-points): 15 s on 4 vCPUs (AMD EPYC).", "Our DFT code, HSE06 single point with band energies (28 atoms, 16 k-points, bands at 2 k-points): 1.8 min on 16 vCPUs (AMD EPYC).", "Our DFT code, r²SCAN single point with band energies (28 atoms, 54 k-points, bands at 4 k-points): 21 s on 4 vCPUs (AMD EPYC).", "Our DFT code, r²SCAN DFPT Γ-point phonons, permittivity and Born charges with their ground state (28 atoms, 24 k-points, further k-points of its own for the field's response): 74 s on 16 vCPUs (AMD EPYC).", "pydefect, finite-size charge corrections, 13 runs: 2 s each on 4 vCPUs (AMD EPYC), summing to 26 s.", "Its runs, timed or not, include those on the perfect crystal, and the semilocal search for the defect's structures."]}}